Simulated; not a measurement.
{"formula": "K3P", "space_group": "P6_3/mmc", "property": "Bader charges", "method": {"name": "r²SCAN+rVV10, with Bader's analysis of the density", "program": "our DFT code", "known_error": "In our tests on over 100 crystals, our DFT code's and VASP's mean charges of an element differed by 0.01 e in the median, and by about 0.3 e at most, in perchlorates, where our DFT code's match a calculation with all the electrons."}, "notes": ["A Bader charge is not an oxidation state: in a salt it's usually smaller, and in an alloy it also counts how the atoms share the space.", "Our own script averages the atoms' charges, and gives any maximum of the density on a bond between two like atoms of a non-metal or metalloid to those atoms."], "caution": "The crystal's structure or ground state is in some doubt; see the notes after the results.", "structure": {"cell": {"a": 5.636, "c": 9.96}, "sites": [["K", "2b", 0, 0, 0.25], ["K", "4f", "1/3", "2/3", 0.5814], ["P", "2c", "1/3", "2/3", 0.25]], "relaxed_in": "r²SCAN+rVV10", "starting_structure": "a calculated one from the Materials Project"}, "values": {"mean_charges_e": {"K": 0.69, "P": -2.08}, "mean_basin_volumes_Å3": {"K": 26.0, "P": 59.1}}, "ground_state": {"method": "r²SCAN+rVV10", "program": "our DFT code", "energy_above_hull_meV_per_atom": 0, "magnetic_order": "none"}, "notes_on_the_results": {"notes": ["The remaining notes are on the crystal's structure and ground state.", "At its size, the gap in r²SCAN+rVV10 is typically 20 to 40% too narrow, by our tests, and can be under half the real one."]}, "run_times": {"this_property": ["Our DFT code, r²SCAN+rVV10 single point with Bader charges (8 atoms, 196 k-points): 14 s on 4 vCPUs (AMD EPYC)."]}}